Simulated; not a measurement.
{"formula": "SrTbCuSe3", "space_group": "Cmcm", "property": "relaxed structure and formation energy", "method": {"name": "r²SCAN", "program": "our DFT code", "known_error": "On compounds of trivalent lanthanides with 4f in the core in our tests, it missed measured volumes by 1.5% and five formation enthalpies by 0.1 eV per atom on average. Its competing phases and elements may have used any of our builds. Put on one zero, their energies agreed within 0.13 meV per atom in nine of ten, but about one magnetic run in fifty ended in another state."}, "notes": ["A learned potential took the relaxation's first steps, and DFT finished it. No distortion of lower symmetry was looked for, except any that an order of spins or orbitals brings, so the crystal may be unstable against one.", "The hull is built from a list of measured and predicted phases of these elements, in the same method. Most of those were relaxed by a learned potential and then loosely by DFT, which in a few left the potential's cell as it was.", "A label such as Se1 counts that element's sites, in the structure's order.", "Tb is calculated as trivalent, with its 4f electrons held in the core, so their moment and levels are left out. Its PAW file is pslibrary's, regenerated with an added f projector that was set by agreement with VASP.", "Holding 4f in the core leaves false steps in formation energy from one lanthanide to the next. The energy above the hull mostly cancels these steps. A frozen 4f shell overstates the lanthanides' contraction. In our r²SCAN tests against measured cells, insulators' volumes were typically 2% too large with Pr or Nd and 1 to 2% too small with Dy to Tm, against 0.5% too large with Y, La or Lu.", "r²SCAN puts Cu's and Ag's filled d levels too high, so such a compound's gap is typically 0.6 to 1.1 eV too narrow, and can close."], "structure": {"cell": {"a": 4.09, "b": 13.562, "c": 10.643}, "sites": [["Sr", "4c", 0, 0.2487, 0.25], ["Tb", "4a", 0, 0, 0], ["Cu", "4c", 0, 0.5279, 0.25], ["Se", "4c", 0, 0.9219, 0.25], ["Se", "8f", 0, 0.3615, 0.5686]], "relaxed_in": "r²SCAN", "before_relaxation": {"source": "a calculated one from the Alexandria database", "space_group": "Cmcm", "cell": {"a": 4.108, "b": 13.645, "c": 10.689}, "sites": [["Sr", "4c", 0, 0.2477, 0.25], ["Tb", "4a", 0, 0, 0], ["Cu", "4c", 0, 0.5274, 0.25], ["Se", "4c", 0, 0.9207, 0.25], ["Se", "8f", 0, 0.3612, 0.5681]]}}, "values": {"formation_energy_eV_per_atom": -1.803, "energy_above_hull_meV_per_atom": 0, "band_gap_eV": 1.33, "gap_is_direct": false, "least_direct_gap_eV": 1.54, "density_g_per_cm3": 6.15, "volume_Å3_per_atom": 24.6, "magnetic_order_without_4f_moments": "none", "dimensions_of_bonding": 3, "is_polar": false, "nearest_neighbours_Å": {"Cu–Se": 2.44, "Tb–Se": 2.86, "Sr–Se": 3.11}, "neighbours": {"Sr": "8 Se (2 at 3.11, 4 at 3.19 and 2 at 3.72 Å) and 2 Cu at 3.63 Å [1 more Se at 4.43 Å]", "Tb": "6 Se (2 at 2.86 and 4 at 2.87 Å) [TbSe₆ octahedron]", "Cu": "4 Se (2 at 2.44 and 2 at 2.50 Å) [CuSe₄ tetrahedron, angles 104 to 111°]", "Se1": "2 Cu at 2.50 Å (110° apart), 2 Tb at 2.86 Å and 2 Sr at 3.11 Å", "Se2": "1 Cu at 2.44 Å, 2 Tb at 2.87 Å and 3 Sr (2 at 3.19 and 1 at 3.72 Å)"}, "shortest_distances_of_other_pairs_Å": {"Tb–Cu": 3.38}, "lowest_mixture_of_other_formulas": [{"formula": "SrTb2Se4", "space_group": "Pnma", "share_of_atoms": 0.583, "formation_energy_eV_per_atom": -2.274, "structure_is_from": "the Materials Project"}, {"formula": "Cu3Se2", "space_group": "P-42_1m", "share_of_atoms": 0.208, "formation_energy_eV_per_atom": -0.191, "structure_is_from": "the Materials Project"}, {"formula": "SrSe", "space_group": "Fm-3m", "share_of_atoms": 0.167, "formation_energy_eV_per_atom": -2.376, "structure_is_from": "the Materials Project"}, {"formula": "Cu", "share_of_atoms": 0.042}], "energy_above_that_mixture_meV_per_atom": -41}, "notes_on_the_results": {"notes": ["Through its 8 Se, Sr shares faces with 2 Sr, edges with 4 Sr, 6 Tb and 3 Cu, and corners with 4 Tb and 4 Cu. Through its 6 Se, Tb shares edges with 6 Sr, 2 Tb and 4 Cu, and corners with 4 Sr and 2 Tb (Tb–Se–Tb 137°). Through its 4 Se, Cu shares edges with 3 Sr and 4 Tb, and corners with 4 Sr and 2 Cu (Cu–Se–Cu 110°).", "The formation energy is relative to fcc Sr (ferromagnetic in r²SCAN, unlike the real metal; the moments lower that metal by about 8 meV per Sr atom), hcp Tb (taken without spin, though weak 5d moments would lower that metal by about 20 meV per atom in r²SCAN with 4f frozen), fcc Cu and trigonal Se.", "Another structure of this formula, one built by analogy with a form of SrGdCuSe₃, in space group Pnma, lies 1 meV per atom below the crystal, which counts as a tie, and has nearly the same volume.", "The relaxed crystal is itself among the listed phases, one built by analogy with a form of SrLuCuSe₃.", "No moments survive from a start with parallel spins.", "The band gap is indirect, from Γ to the zone-boundary point k = (0, 1, 0). The least direct gap lies at the zone-boundary point k = (0, 1, 0). Here k is in the reciprocal axes of the conventional cell."]}, "run_times": {"relaxation_and_ground_state": ["The learned potential PET-OMat, first guess at the structure, which DFT may not use (12 atoms): 8 s on 4 vCPUs (AMD EPYC).", "Our DFT code, r²SCAN single point, 2 runs (12 atoms): 23 s (48 k-points, spin-polarised) and 43 s (144 k-points) on 4 vCPUs (Intel Xeon).", "Our DFT code, r²SCAN relaxation (12 atoms, 48 k-points, 5 steps): 20 s on 4 vCPUs (Intel Xeon).", "Our DFT code, r²SCAN single point with band energies, 2 runs (12 atoms, 48 k-points): 15 s (bands at 8 k-points) and 46 s (bands at 52 k-points) on 4 vCPUs (Intel Xeon).", "Together these used 10 vCPU-minutes."]}}